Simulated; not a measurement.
{"formula": "Pt8Ga2As", "space_group": "P4/mmm", "property": "relaxed structure and formation energy", "method": {"name": "r²SCAN", "program": "our DFT code", "known_error": "On alloys and other crystals with few anions or none in our tests, it missed measured formation enthalpies by 0.05 eV per atom and volumes by 1.5% on average. Its competing phases and elements may have used any of our builds. Put on one zero, their energies agreed within 0.13 meV per atom in nine of ten, but about one magnetic run in fifty ended in another state."}, "notes": ["A learned potential took the relaxation's first steps, and DFT finished it. No distortion of lower symmetry was looked for, except any that an order of spins or orbitals brings, so the crystal may be unstable against one.", "The values with spin–orbit coupling rest on a further run, with no atom moved. All the others leave it out. In our tests on six compounds, our DFT code and VASP differed by 0.01 eV per atom on average in the coupling's effect on the formation energy.", "The hull is built from a list of measured and predicted phases of these elements, in the same method. Most of those were relaxed by a learned potential and then loosely by DFT, which in a few left the potential's cell as it was.", "In our tests the cohesive energies of 22 transition metals missed by 0.4 eV per atom on average, and a compound carries its elements' errors in proportion.", "The states at the Fermi level are averaged over about 0.1 eV.", "A label such as Pt1 counts that element's sites, in the structure's order.", "The formation energy is relative to fcc Pt, α-Ga and black As (not its usual form).", "Our list of phases has no other structure of this formula, so none was compared."], "values": {"formation_energy_eV_per_atom": -0.412, "energy_above_hull_meV_per_atom": 21, "cohesive_energy_eV_per_atom": 5.32, "band_gap_eV": 0.0, "states_at_fermi_level_per_eV_per_atom": 0.48, "unenhanced_sommerfeld_coefficient_mJ_per_K2_per_mol_of_atoms": 1.12, "density_g_per_cm3": 17.34, "volume_Å3_per_atom": 15.45, "magnetic_order": "none", "formation_energy_with_spin_orbit_eV_per_atom": -0.374, "band_gap_with_spin_orbit_eV": 0.0, "states_at_fermi_level_with_spin_orbit_per_eV_per_atom": 0.44, "dimensions_of_bonding": 3, "is_polar": false, "nearest_neighbours_Å": {"Pt–As": 2.54, "Pt–Ga": 2.76, "Pt–Pt": 2.76}, "neighbours": {"Pt1": "4 Ga at 2.76 Å and 8 Pt (4 at 2.76 and 4 at 2.78 Å) [cuboctahedron]", "Pt2": "8 Pt (4 at 2.76 and 4 at 2.77 Å) and 4 Ga at 2.78 Å [cuboctahedron]", "Pt3": "2 As at 2.54 Å, 7 Pt (2 at 2.77, 4 at 2.78 and 1 at 3.20 Å) and 2 Ga at 2.78 Å", "Ga": "12 Pt (4 at 2.76 and 8 at 2.78 Å) [cuboctahedron]", "As": "8 Pt at 2.54 Å [AsPt₈ cube]"}, "shortest_distances_of_other_pairs_Å": {"Ga–Ga": 3.87}, "lowest_mixture_of_other_formulas": [{"formula": "Pt3Ga", "space_group": "P4/mbm", "share_of_atoms": 0.727, "formation_energy_eV_per_atom": -0.48, "structure_is_from": "the Materials Project"}, {"formula": "Pt5As2", "space_group": "C2/c", "share_of_atoms": 0.239, "formation_energy_eV_per_atom": -0.269, "structure_is_by_analogy": true}, {"formula": "PtAs2", "space_group": "Pa-3", "share_of_atoms": 0.034, "formation_energy_eV_per_atom": -0.592, "structure_is_from": "the Materials Project"}], "energy_above_that_mixture_meV_per_atom": 21}, "structure": {"cell": {"a": 3.933, "c": 10.987}, "sites": [["Pt", "2e", 0, 0.5, 0.5], ["Pt", "2g", 0, 0, 0.3236], ["Pt", "4i", 0, 0.5, 0.1456], ["Ga", "2h", 0.5, 0.5, 0.3239], ["As", "1a", 0, 0, 0]], "relaxed_in": "r²SCAN", "before_relaxation": {"source": "a calculated one, made by putting other elements into a structure from the Materials Project or the Crystallography Open Database and relaxing it with the learned potential PET-OMat", "space_group": "P4/mmm", "cell": {"a": 3.965, "c": 11.074}, "sites": [["Pt", "2e", 0, 0.5, 0.5], ["Pt", "2g", 0, 0, 0.3242], ["Pt", "4i", 0, 0.5, 0.1449], ["Ga", "2h", 0.5, 0.5, 0.3229], ["As", "1a", 0, 0, 0]]}}, "notes_on_the_results": {"notes": ["The relaxed crystal is itself among the listed phases, one built by analogy with a form of Pt₈In₂As.", "No lower state came from starting with parallel or opposed spins."]}, "run_times": {"relaxation_and_ground_state": ["The learned potential PET-MAD, first guess at the structure, which DFT may not use (11 atoms): 22 s on 4 vCPUs (AMD EPYC).", "Our DFT code, r²SCAN single point, 10 runs (11 atoms): from 7 s (196 k-points, light settings) to 33 s (196 k-points, spin-polarised, light settings) on 4 vCPUs (AMD EPYC), summing to 2.7 min.", "Our DFT code, r²SCAN single point, 2 runs (22 atoms, spin-polarised, light settings): 18 s (98 k-points) and 24 s (100 k-points) on 16 vCPUs (AMD EPYC).", "Our DFT code, r²SCAN relaxation (11 atoms, 256 k-points, 5 steps): 9 s on 16 vCPUs (AMD EPYC).", "Our DFT code, r²SCAN single point with band energies (11 atoms, 256 k-points, bands at 126 k-points): 13 s on 16 vCPUs (AMD EPYC).", "Our DFT code, r²SCAN single point with density of states (11 atoms, 128 k-points, 1,024-point k-mesh for the density of states): 21 s on 4 vCPUs (AMD EPYC).", "Our DFT code, r²SCAN+SOC single point with density of states (11 atoms, 128 k-points, 1,024-point k-mesh for the density of states): 30 s on 16 vCPUs (AMD EPYC).", "Together these used 39 vCPU-minutes."]}}